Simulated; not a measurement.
{"formula": "Bi2AlSe2BrCl4", "space_group": "P-1", "property": "surface energy and band edges", "of": {"face": "(0 0 1)", "termination": "half a plane of Cl, with Al at 2.12 Å, 2 Cl at 2.64 Å, half a plane of Cl at 3.41 Å and Se at 5.42 Å beneath it as cut"}, "method": {"name": "r²SCAN+rVV10 on a slab, with HSE06 for the band edges that are marked so", "program": "dft", "known_error": "In our tests on ten faces, ionisation energies were on average 0.4 eV off in HSE06 and 0.8 in r²SCAN, and up to 1.1 and 1.7 too low (MgO), and seven faces' affinities 0.3 and 0.4 eV off on average, and up to 0.9 and 1.2; the surface energy is untested."}, "notes": ["Layers, chains or molecules can stay where the learned potential left them, with forces under the limit, so the outer atoms' moves are unsure.", "The cut isn't flat, but goes round some atoms.", "The cut breaks no bond between nearest neighbours.", "The slab is bare and stoichiometric. A learned potential (PET-OMat) chose its cut and starting positions, from which r²SCAN+rVV10 relaxed it, with its middle held. A reconstruction may have been missed.", "The remaining notes are on the crystal's structure and ground state.", "Without spin–orbit coupling, the gap in r²SCAN+rVV10 of a compound of Pb, Bi or Po can be far wider than the real one, as it is in PbTe and Bi₂Te₃.", "With spin–orbit coupling a gap in r²SCAN+rVV10 is usually too narrow, so it needn't be nearer the real one than the gap without."], "values": {"surface_energy_J_per_m2": 0.24, "cleavage_energy_meV_per_A2": 30.1, "ionisation_energy_eV": 7.73, "electron_affinity_eV": 6.26, "ionisation_energy_hse06_eV": 8.05, "electron_affinity_hse06_eV": 6.23, "gap_at_face_eV": 1.47, "tensile_surface_stress_averaged_over_directions_N_per_m": 0.1, "outer_atoms_move_out_from_slab_middle_A": {"Cl": -0.09}}, "structure": {"cell": {"a": 6.827, "b": 8.217, "c": 11.319, "alpha": 68.86, "beta": 73.73, "gamma": 72.49}, "sites": [["Bi", "2i", 0.2786, 0.1208, 0.1235], ["Bi", "2i", 0.2788, 0.6133, 0.1309], ["Al", "2i", 0.1646, 0.2285, 0.4624], ["Se", "2i", 0.4316, 0.7103, 0.8652], ["Se", "2i", 0.4392, 0.2104, 0.8562], ["Br", "1a", 0, 0, 0], ["Br", "1c", 0, 0.5, 0], ["Cl", "2i", 0.051, 0.1534, 0.6668], ["Cl", "2i", 0.0604, 0.6487, 0.6618], ["Cl", "2i", 0.3353, 0.9888, 0.4095], ["Cl", "2i", 0.3493, 0.4229, 0.4154]], "relaxed_in": "r²SCAN+rVV10", "starting_structure": "a measured one from the Crystallography Open Database", "slab": {"atoms": 40, "thickness_A": 20.7, "surface_cell": {"a": 6.83, "b": 8.22, "gamma": 72.5}}}, "ground_state": {"method": "r²SCAN+rVV10", "program": "dft", "energy_above_hull_meV_per_atom": 0, "magnetic_order": "none"}, "notes_on_the_results": {"notes": ["The values leave out spin–orbit coupling, which takes the crystal's gap from 1.47 to 0.80 eV, and can move both band edges."]}, "run_times": {"this_property": ["The learned potential PET-OMat, first guess at the structure, which DFT may not use (20 atoms): 10 s on 4 vCPUs (Intel Xeon).", "The learned potential PET-OMat, screening and relaxations of candidate slabs, 3 runs (at most 128 atoms): from 2.2 min (1 face) to 8.5 min (16 faces) on 16 vCPUs, summing to 14 min.", "r²SCAN+rVV10 relaxation in a fixed cell, 2 runs (cell with vacuum): 4 s (20 atoms, 6 k-points, 9 steps) and 6 s (80 atoms, 2 k-points, 6 steps) on one H100 GPU.", "r²SCAN+rVV10 single point, 3 runs: from 16 s (20 atoms, 3×3×3 k-mesh) to 44 s (40 atoms, 20 k-points) on 4 vCPUs (Intel Xeon), summing to 88 s.", "r²SCAN+rVV10 single point (80 atoms, 4 k-points, cell with vacuum): 5 s on one H100 GPU.", "r²SCAN+rVV10 relaxation in a fixed cell, 8 runs (cell with vacuum): from 35 s (40 atoms, 6 k-points, 8 steps) to 3.1 min (120 atoms, 3 k-points, 8 steps) on 16 vCPUs (AMD EPYC), summing to 18 min.", "r²SCAN+rVV10 single point, 15 runs: from 15 s (40 atoms, 16 k-points) to 2.8 min (120 atoms, 8 k-points, cell with vacuum) on 16 vCPUs (AMD EPYC), summing to 16 min.", "r²SCAN+rVV10 single point (20 atoms, 4 k-points, cell with vacuum): 21 s on 4 vCPUs (AMD EPYC).", "r²SCAN+rVV10 single point with band energies, 7 runs: from 7 s (20 atoms, 18 k-points, bands at 1 k-point) to 7.6 min (120 atoms, 4 k-points, bands at 14 k-points, cell with vacuum) on 16 vCPUs (AMD EPYC), summing to 22 min.", "HSE06 single point with band energies (20 atoms, 30 k-points, bands at 2 k-points): 30 s on 32 vCPUs (AMD EPYC).", "HSE06 single point, 5 runs (cell with vacuum): from 37 s (20 atoms, 4 k-points) to 3.9 min (80 atoms, 2 k-points) on 16 vCPUs (AMD EPYC), summing to 14 min.", "Together these used 23 vCPU-hours and 15 s of an H100.", "These runs were for 5 cuts of its faces together."]}}